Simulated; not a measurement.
{"formula": "NaNi4(CO3)3(OH)3·3H2O", "space_group": "P6_3", "property": "orbital make-up of the electronic states", "method": {"name": "r²SCAN+U+rVV10 (U = 2.4 eV on Ni), with Löwdin's projections of the states", "program": "our DFT code", "known_error": "In our tests on eleven compounds of Cr to Ni, VASP's U, which acts on other orbitals than our DFT code's, gave the d states 1 to 9 points more of the valence edge, in one made the lowest empty state another band's, and moved the d states' centre up by up to 0.4 eV and the anion's p down by up to 0.6 in the five where those were compared, while another choice of orbitals often changes a share by 10 to 60% of itself."}, "notes": ["Our DFT code projects the states on free atoms' orbitals, made orthogonal by Löwdin's method, and our own script averages over energy, so counts and shares are approximate.", "A shell's centre is the mean energy of the middle 80% of its filled states, over all its element's atoms, and its marks are the means around their 10% and 90% points. Its count includes its share of the bonds, so a formally empty shell has one too.", "What a shell has below the lowest energy that is counted, as in the 2s bands of N, O and F, is left out, so its count can be short.", "Energies are from the valence-band top, and states are counted down to −12 eV. A shell may have gaps between its marks, so its centre is a mean and needn't be a level. Weight in a distant band can pull a mark far out, and the centre too.", "The U lowers the filled states of the shell that it acts on and raises the empty ones, so these figures depend on its size.", "The shares of the highest filled and the lowest empty state are means over any states that are degenerate with them. Those within 0.3 eV can differ, since a flatter band nearby can outweigh that state.", "The rest of the states lies in shells that aren't named, such as most elements' outer s, or in no orbital, as between the atoms. Most metals' empty p shells aren't projected on, so their neighbours' counts and shares take in part of that weight.", "The remaining notes are on the crystal's structure and ground state.", "In our tests on oxides of divalent Mn or Ni, the gap in r²SCAN with a U was mostly too narrow, by up to 1.8 eV.", "r²SCAN+U+rVV10 can choose the wrong magnetic order, or give one to a crystal that really has none."], "structure": {"cell": {"a": 10.271, "c": 6.052}, "sites": [["Na", "2a", 0, 0, -0.0029], ["Ni", "2b", "1/3", "2/3", 0.2364], ["Ni", "6c", 0.0024, 0.4878, 0.1247], ["H", "6c", 0.0283, 0.2396, 0.2193], ["H", "6c", 0.083, 0.8048, 0.2434], ["H", "6c", 0.1628, 0.4437, 0.4415], ["C", "6c", 0.2175, 0.7816, 0.8669], ["O", "6c", 0.086, 0.4217, 0.8662], ["O", "6c", 0.0923, 0.1965, 0.2492], ["O", "6c", 0.139, 0.5187, 0.3892], ["O", "6c", 0.1369, 0.7343, 0.6934], ["O", "6c", 0.1823, 0.702, 0.0453]], "relaxed_in": "r²SCAN+U+rVV10 (U = 2.4 eV on Ni)", "starting_structure": "a measured one from the Crystallography Open Database"}, "values": {"filled_shells": {"Ni 3d": {"electrons_per_atom": 8.2, "centre_eV": -2.43, "lower_mark_eV": -5.1, "upper_mark_eV": -0.9}, "H 1s": {"electrons_per_atom": 0.3, "centre_eV": -7.26, "lower_mark_eV": -8.5, "upper_mark_eV": -4.3}, "C 2p": {"electrons_per_atom": 1.4, "centre_eV": -6.65, "lower_mark_eV": -7.9, "upper_mark_eV": -4.6}, "O 2p": {"electrons_per_atom": 4.9, "centre_eV": -3.96, "lower_mark_eV": -8.0, "upper_mark_eV": -1.1}}, "shares_within_0.3_eV_of_the_valence_band_top_percent": {"O 2p": 67, "Ni 3d": 31, "the rest": 2}, "shares_within_0.3_eV_of_the_conduction_band_bottom_percent": {"Ni 3d": 82, "O 2p": 10, "C 2p": 3, "the rest": 4}, "shares_of_the_highest_filled_state_percent": {"O 2p": 67, "Ni 3d": 31, "the rest": 2}, "shares_of_the_lowest_empty_state_percent": {"Ni 3d": 82, "O 2p": 9, "C 2p": 4, "the rest": 4}}, "ground_state": {"method": "r²SCAN+U+rVV10", "program": "our DFT code", "energy_above_hull_meV_per_atom": 6, "magnetic_order": "antiferromagnetic"}, "run_times": {"this_property": ["Our DFT code, r²SCAN+U+rVV10 single point with density of states (64 atoms, 36 k-points, 441-point k-mesh for the density of states, spin-polarised): 12 min on 16 vCPUs (AMD EPYC)."]}}